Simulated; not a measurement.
{"formula": "FeTiO3", "space_group": "Cc", "property": "refractive index and optical absorption", "method": {"name": "r²SCAN+U by independent particles, moved to HSE06's gap, without excitons, local fields, phonons or spin–orbit coupling", "program": "dft", "known_error": "We have no test on magnets, and in our tests on 54 other crystals with direct gaps over 1.2 eV, it missed the refractive index measured below the gap by 3% on average."}, "notes": ["In a magnet one shift for all transitions is crude, and those within an ion's own shell, which colour many such crystals, are missing.", "The onsets share the error of HSE06's gap. In our tests on 44 magnetic insulators of 3d metals, HSE06 missed the measured gap, mostly an edge of absorption, by 0.7 eV on average, and was usually too wide.", "Coordinates of k are in the reciprocal axes of the conventional cell.", "The remaining notes are on the crystal's structure and ground state.", "The measured crystal that matches it was made under high pressure, and may be only metastable at normal pressure.", "A real form can lie above another if it is made at high pressure or temperature. DFT can also misrank two forms, as r²SCAN puts rutile above anatase, and hcp Co above bcc.", "In our tests on oxides, the gap in r²SCAN with a U missed measured ones by 0.5 eV on average, and was about as often too wide as too narrow.", "r²SCAN+U can choose the wrong magnetic order, or give one to a crystal that really has none.", "With a U, an order of the d orbitals can distort a crystal far more than it really does."], "caution": "The crystal's structure or ground state is in some doubt; see the notes after the results.", "structure": {"cell": {"a": 8.855, "b": 5.16, "c": 5.444, "beta": 122.16}, "sites": [["Fe", "4a", 0, 0.2461, 0], ["Ti", "4a", 0.2087, 0.2448, 0.6403], ["O", "4a", 0.1236, 0.4367, 0.833], ["O", "4a", 0.2498, 0.0687, 0.3311], ["O", "4a", 0.4432, 0.3692, 0.8179]], "relaxed_in": "r²SCAN+U (U = 2.5 eV on Fe and 1.4 eV on Ti)", "starting_structure": "a measured one from the Crystallography Open Database"}, "values": {"refractive_index_at_long_wavelengths": 2.37, "electronic_permittivity": 5.63, "refractive_index_at_589_nm": 2.63, "refractive_index_at_589_nm_by_polarisation": {"at 11° from c": 2.45, "at 21° from a": 2.63, "along b": 2.79}, "birefringence_at_long_wavelengths": 0.173, "birefringence_at_589_nm": 0.337, "abbe_number": null, "onset_of_direct_absorption_at_1_per_μm_eV": 2.32, "onset_above_band_gap_eV": 0.09, "onset_of_direct_absorption_at_10_per_μm_eV": 2.4, "direct_absorption_at_589_nm_per_μm": 0, "efficiency_of_an_ideal_solar_cell_0.5_μm_thick_by_direct_absorption_percent": 15.2}, "measured": ["Measured on FeTiO3 (ilmenite, R-3): refractive index 2.7 (at 589 nm, in the basal plane)."], "ground_state": {"method": "r²SCAN+U", "program": "dft", "energy_above_hull_meV_per_atom": 25, "magnetic_order": "antiferromagnetic"}, "notes_on_the_results": {"notes": ["Every transition is moved up by 0.53 eV, which makes the least direct gap 2.31 eV, as in HSE06. The band gap in HSE06 is 2.22 eV, and without phonons nothing is absorbed between the two.", "The transition across r²SCAN+U's least direct gap, at a point near k = (0.99, 0.22, −0.04), is weak: its Kane energy 2|p|²/m is 0.03 eV, as a mean over polarisations. No transition at that point up to 3.0 eV higher has a mean Kane energy of 1 eV. But absorption is strong just above that gap, so the transition across the least direct gap doesn't describe the edge.", "The polarisations' onsets lie close together: their spread, from where one reaches 1 per μm to where all do, is 0.05 eV.", "Up to 9 eV, the mean ε₂, smoothed, has peaks of 2.6 at 2.5 eV, 6.2 at 5.9 eV and 6.1 at 8.1 eV.", "The mean index rises by 0.1188 from 656 to 486 nm, for an Abbe number of 13.7, which doesn't count, since the crystal absorbs at or near those wavelengths.", "Sunlight (AM1.5G) offers 10.2 mA/cm² above the band gap of 2.22 eV, of which a film 500 nm thick on a mirror, with no reflection at its front, absorbs 8.6 by direct transitions. With only the radiative loss of a perfect absorber with that gap, a film's efficiency would be 15.2%.", "The remaining notes are on the crystal's structure and ground state.", "The crystal's relaxation began in space group R3c with 10 atoms in the primitive cell, and didn't keep that symmetry.", "The crystal lies 25 meV per atom above another structure of this formula, one from the Materials Project in space group P-1."]}, "run_times": {"this_property": ["HSE06 single point with band energies (10 atoms, 4×4×4 k-mesh, bands at 6 k-points, spin-polarised): 40 s on 16 vCPUs (AMD EPYC).", "r²SCAN+U single point with independent-particle optics, 2 runs (10 atoms, 392 k-points, spin-polarised): 65 s (1 k-point for the optics, 34 empty bands) and 7.2 min (46 empty bands) on 16 vCPUs (AMD EPYC).", "Together these used 2.4 vCPU-hours."]}}